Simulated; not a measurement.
{"formula": "Sc4GaC2As", "space_group": "P-6m2", "property": "orbital make-up of the electronic states", "method": {"name": "r²SCAN, with Löwdin's projections of the states", "program": "our DFT code", "known_error": "In our tests on 61 crystals, our DFT code and VASP agreed within 0.05 eV on a centre and 1 point on a share nine times in ten, but another choice of orbitals often changes a share by 10 to 60% of itself, and typically moves a centre by 0.1 eV, or by 0.3 for an early metal's d and 0.7 for a metal's p."}, "notes": ["Our DFT code projects the states on free atoms' orbitals, made orthogonal by Löwdin's method, and our own script averages over energy, so counts and shares are approximate.", "A shell's centre is the mean energy of the middle 80% of its filled states, over all its element's atoms, and its marks are the means around their 10% and 90% points. Its count includes its share of the bonds, so a formally empty shell has one too.", "Energies are from the Fermi level, and states are counted down to −17 eV. A shell may have gaps between its marks, so its centre is a mean and needn't be a level. Weight in a distant band can pull a mark far out, and the centre too.", "Densities of states are of both spins, and are converged to about 5%, except beside narrow peaks and in dips. Those at the Fermi level are averaged over about 0.1 eV, so beside a steep edge they take in its tail.", "The rest of the states lies in shells that aren't named, such as most elements' outer s, or in no orbital, as between the atoms. Most metals' empty p shells aren't projected on, so their neighbours' counts and shares take in part of that weight.", "The d shell of Sc is wide enough to take in part of the neighbours' states, so its weight in the filled states and at the Fermi level can be too high."], "structure": {"cell": {"a": 3.337, "c": 13.903}, "sites": [["Sc", "2g", 0, 0, 0.3492], ["Sc", "2h", "1/3", "2/3", 0.1718], ["Ga", "1a", 0, 0, 0], ["C", "2i", "2/3", "1/3", 0.2614], ["As", "1d", "1/3", "2/3", 0.5]], "relaxed_in": "r²SCAN", "starting_structure": "a calculated one from the Open Quantum Materials Database"}, "values": {"filled_shells": {"Sc 3d": {"electrons_per_atom": 1.7, "centre_eV": null, "lower_mark_eV": null, "upper_mark_eV": -0.5}, "Ga 4s": {"electrons_per_atom": 1.4, "centre_eV": -5.32, "lower_mark_eV": -7.4, "upper_mark_eV": -2.6}, "Ga 4p": {"electrons_per_atom": 2.3, "centre_eV": -1.41, "lower_mark_eV": null, "upper_mark_eV": -0.2}, "C 2p": {"electrons_per_atom": 3.5, "centre_eV": -1.76, "lower_mark_eV": -3.1, "upper_mark_eV": -1.0}, "As 4s": {"electrons_per_atom": 1.7, "centre_eV": -10.68, "lower_mark_eV": -12.0, "upper_mark_eV": -8.0}, "As 4p": {"electrons_per_atom": 3.7, "centre_eV": -2.72, "lower_mark_eV": -4.4, "upper_mark_eV": -0.8}}, "states_at_the_fermi_level_per_eV_per_atom": 0.25, "mean_states_per_eV_per_atom_in_ranges_from_the_fermi_level": {"−1.5 to 0 eV": 0.7, "−0.3 to 0 eV": 0.56, "0 to 0.3 eV": 0.2, "0 to 1.5 eV": 0.37}, "shares_at_the_fermi_level_percent": {"Sc 3d": 39, "Ga 4p": 28, "As 4p": 22, "C 2p": 4, "Ga 4s": 3, "the rest": 4}, "states_at_the_fermi_level_per_eV_per_atom_of_its_element": {"Sc 3d": 0.2, "Ga 4s": 0.057, "Ga 4p": 0.57, "C 2p": 0.036, "As 4s": 0.009, "As 4p": 0.44}}, "ground_state": {"method": "r²SCAN", "program": "our DFT code", "energy_above_hull_meV_per_atom": 105, "magnetic_order": "none"}, "notes_on_the_results": {"notes": ["Part of Sc 3d lies far down, among the s bands, which pull its lower mark down to −7.4 eV, and can pull its centre too, which comes out at −2.09 eV, so neither is given as a value.", "Part of Ga 4p lies far down, among the s bands, which pull its lower mark down to −5.6 eV, so that isn't given as a value.", "Within 1.5 eV of the Fermi level the density of states, per eV and atom and averaged over about 0.1 eV, is highest (1.39) at −1.10 eV. It stays above half of that from −1.83 to −0.93 eV, which reaches beyond those 1.5 eV. Within 1.5 eV of the Fermi level it is lowest (0.20) at +0.20 eV."]}, "run_times": {"this_property": ["Our DFT code, r²SCAN single point with density of states (8 atoms, 432 k-points, 2,645-point k-mesh for the density of states): 74 s on 4 vCPUs (Intel Xeon)."]}}